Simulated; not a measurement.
{"series": "The hops that limit the travel of guests with a vacancy of Te in zinc-blende ZnTe, at the charge -1", "what_changes": "the guest", "about": "These values are gathered from the members' own records, and the series may have further members that aren't given here. A pair of members is compared in the methods that have both. The methods disagree on it if two put it in opposite orders, each by more than any stated margin, and it's otherwise too close to tell if one is within that margin. Signs are counted likewise. A percentage is null where the mean size is within the margin. Agreement between methods doesn't show that they're right.", "quantities": [{"quantity": "the migration volume, in Å³", "methods_and_checks": ["Plane-wave PAW DFT, from supercells' stresses, with each method on its own lattice. This kind missed its check against measurements. The main methods missed five measured migration volumes, all small, by 93% of their mean size on average. Only one was in a host with a gap, germanium, where r²SCAN has the right sign but over twice the size. No saddle's anisotropy was checked. A migration volume can depend on the supercell's size, mostly in oxides and Ge. In r²SCAN a larger supercell changed 13 of 77 migration volumes by over 10% and 0.5 Å³, with a median of 19% among those. Ten of them were among the 32 in oxides, and two among the five in Ge."], "members": [{"member": "As on a site of Te paired with a vacancy of Te", "note": "The atom that moves most is Te.", "r²SCAN": 30.8, "HSE06": 29.3, "PBEsol": 33.6}, {"member": "P on a site of Te paired with a vacancy of Te", "note": "The atom that moves most is P.", "r²SCAN": 21.4, "HSE06": 21.4, "PBEsol": 21.1}], "agreement": {"margin": 0.7, "all methods": {"on_each_member's_sign": {"agree": 2, "disagree": 0}, "on_each_pair's_order": {"agree": 1, "disagree": 0}}, "HSE06 against r²SCAN": {"on_each_member's_sign": {"agree": 2, "disagree": 0}, "on_each_pair's_order": {"agree": 1, "disagree": 0}, "mean_difference": -0.75, "mean_absolute_difference_as_percent_of_the_mean_size": 2.9, "mean_absolute_difference_in_changes_between_members_as_percent_of_their_mean_size": 16.0}, "PBEsol against r²SCAN": {"on_each_member's_sign": {"agree": 2, "disagree": 0}, "on_each_pair's_order": {"agree": 1, "disagree": 0}, "mean_difference": 1.25, "mean_absolute_difference_as_percent_of_the_mean_size": 5.9, "mean_absolute_difference_in_changes_between_members_as_percent_of_their_mean_size": 33.0}}}]}